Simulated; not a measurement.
{"series": "on α-cristobalite SiO₂(101) with 4.9 single silanols per nm², at a grafted M–OH: InMe₃ binds at O–H and loses Me as CH₄", "what_changes": "the hydroxide or amide that is grafted beneath", "about": "These values are gathered from the members' own records, and the series may have further members that aren't given here. A pair of members is compared in the methods that have both. The methods disagree on it if two put it in opposite orders, each by more than any stated margin, and it's otherwise too close to tell if one is within that margin. Signs are counted likewise. A percentage is null where the mean size is within the margin. Agreement between methods doesn't show that they're right.", "quantities": [{"quantity": "the barrier from the lowest earlier minimum on the surface to the saddle, in eV", "methods_and_checks": [{"for": ["Al(OH)₂", "B(OH)₂", "Ga(OH)₂", "In(OH)₂", "Mg(OH)", "Zr(OH)₃"], "about": "Plane-wave PAW DFT on slabs in VASP 6.6.1, with no zero-point terms. A learned potential proposed the structures, r²SCAN+rVV10 converged them, and any other method is a single point on those. This sort of step missed our check against measurements. Against 4 measured apparent activation energies, of silanes with silica's OH and of water with Al–CH₃, with zero-point terms added, r²SCAN+rVV10 was off by 0.27 eV on average (31% of their mean size), and too low in 2. On the same structures the error was 0.26 eV (30%) in HSE06-D3(BJ), 0.28 eV (33%) in rev-vdW-DF2, 0.48 eV (56%) in RPBE. Of 5 differences over 0.3 eV between those cases, r²SCAN+rVV10 had the right sign in 3, and was off by 0.45 eV (55%) on average. One reference was measured in supercritical CO₂, and one is our slope through two measured rates. No barrier of a metal precursor, or on a nitride, was checked. As a rough test of energies, one molecule's ligand exchanges in r²SCAN+rVV10 released this share of a whole cycle's measured heat, which includes the film's condensation: 72% for Al₂O₃. These checks, and any counts of repeated searches, are from calculations in our DFT code, another code. On our DFT code's structures for 81 cases, VASP's barriers and energies differed from that code's by a mean 0.016 eV in r²SCAN+rVV10 (1.4% of their mean size), by 0.009 eV or less in HSE06-D3(BJ) and RPBE (under 1%), and by 0.031 eV in rev-vdW-DF2 (3%). In the 38 quickest of 64 cases that were repeated whole, r²SCAN+rVV10's values differed by a median 0.013 eV (1%). But three of those searches ended with another path or site, and had values up to fourfold, or 1.5 eV, apart. RPBE has no dispersion term, so can put a state that dispersion binds, as it does a large adsorbed molecule, far too high. The methods' agreement is therefore also counted without it."}, {"for": ["Ge(OH)₃", "La(OH)₂", "Si(OH)₃", "Sn(OH)₃", "Ta(OH)₄", "Y(OH)₂", "Zn(OH)"], "about": "Plane-wave PAW DFT on slabs in VASP 6.6.1, with no zero-point terms. A learned potential proposed the structures, r²SCAN+rVV10 converged them, and any other method is a single point on those. This sort of step missed our check against measurements. Against 4 measured apparent activation energies, of silanes with silica's OH and of water with Al–CH₃, with zero-point terms added, r²SCAN+rVV10 was off by 0.27 eV on average (31% of their mean size), and too low in 2. On the same structures the error was 0.26 eV (30%) in HSE06-D3(BJ), 0.28 eV (33%) in rev-vdW-DF2, 0.48 eV (56%) in RPBE. Of 5 differences over 0.3 eV between those cases, r²SCAN+rVV10 had the right sign in 3, and was off by 0.45 eV (55%) on average. One reference was measured in supercritical CO₂, and one is our slope through two measured rates. No barrier of a metal precursor, or on a nitride, was checked. As a rough test of energies, one molecule's ligand exchanges in r²SCAN+rVV10 released this share of a whole cycle's measured heat, which includes the film's condensation: 72% for Al₂O₃. These checks, and any counts of repeated searches, are from calculations in our DFT code, another code. On our DFT code's structures for 81 cases, VASP's barriers and energies differed from that code's by a mean 0.016 eV in r²SCAN+rVV10 (1.4% of their mean size), by 0.009 eV or less in HSE06-D3(BJ) and RPBE (under 1%), and by 0.031 eV in rev-vdW-DF2 (3%). In the 38 quickest of 64 cases that were repeated whole, r²SCAN+rVV10's values differed by a median 0.013 eV (1%). But three of those searches ended with another path or site, and had values up to fourfold, or 1.5 eV, apart. RPBE has no dispersion term, so can put a state that dispersion binds, as it does a large adsorbed molecule, far too high. The methods' agreement is therefore also counted without it. A value “on a cluster” is a hybrid's on the slab, corrected to the named method on a cluster that is cut from it, and so isn't independent of that hybrid's."}], "agreement": {"margin": 0.03, "all methods but RPBE and CCSD(T) on a cluster and ωB97M-V on a cluster": {"on_each_pair's_order": {"agree": 57, "disagree": 1, "too_close_to_tell": 8}}, "all methods": {"on_each_pair's_order": {"agree": 45, "disagree": 9, "too_close_to_tell": 12}}, "HSE06-D3(BJ) against r²SCAN+rVV10": {"on_each_pair's_order": {"agree": 58, "disagree": 0, "too_close_to_tell": 8}, "mean_difference": 0.0567, "mean_absolute_difference_as_percent_of_the_mean_size": 9.3}, "rev-vdW-DF2 against r²SCAN+rVV10": {"on_each_pair's_order": {"agree": 57, "disagree": 0, "too_close_to_tell": 9}, "mean_difference": -0.0617, "mean_absolute_difference_as_percent_of_the_mean_size": 9.9}, "RPBE against r²SCAN+rVV10": {"on_each_pair's_order": {"agree": 45, "disagree": 6, "too_close_to_tell": 15}, "mean_difference": 0.01, "mean_absolute_difference_as_percent_of_the_mean_size": 18.4}, "ωB97M-V on a cluster against r²SCAN+rVV10": {"on_each_pair's_order": {"agree": 12, "disagree": 0, "too_close_to_tell": 3}, "mean_difference": 0.19, "mean_absolute_difference_as_percent_of_the_mean_size": 26.3}, "CCSD(T) on a cluster against r²SCAN+rVV10": {"on_each_pair's_order": {"agree": 0, "disagree": 0, "too_close_to_tell": 1}, "mean_difference": 0.185, "mean_absolute_difference_as_percent_of_the_mean_size": 28.7}}}, {"quantity": "the largest rise on the whole way from the reactants to the products, any desorption included, in eV", "methods_and_checks": [{"for": ["Al(OH)₂", "B(OH)₂", "Ga(OH)₂", "In(OH)₂", "Mg(OH)", "Zr(OH)₃"], "about": "Plane-wave PAW DFT on slabs in VASP 6.6.1, with no zero-point terms. A learned potential proposed the structures, r²SCAN+rVV10 converged them, and any other method is a single point on those. This sort of step missed our check against measurements. Against 4 measured apparent activation energies, of silanes with silica's OH and of water with Al–CH₃, with zero-point terms added, r²SCAN+rVV10 was off by 0.27 eV on average (31% of their mean size), and too low in 2. On the same structures the error was 0.26 eV (30%) in HSE06-D3(BJ), 0.28 eV (33%) in rev-vdW-DF2, 0.48 eV (56%) in RPBE. Of 5 differences over 0.3 eV between those cases, r²SCAN+rVV10 had the right sign in 3, and was off by 0.45 eV (55%) on average. One reference was measured in supercritical CO₂, and one is our slope through two measured rates. No barrier of a metal precursor, or on a nitride, was checked. As a rough test of energies, one molecule's ligand exchanges in r²SCAN+rVV10 released this share of a whole cycle's measured heat, which includes the film's condensation: 72% for Al₂O₃. These checks, and any counts of repeated searches, are from calculations in our DFT code, another code. On our DFT code's structures for 81 cases, VASP's barriers and energies differed from that code's by a mean 0.016 eV in r²SCAN+rVV10 (1.4% of their mean size), by 0.009 eV or less in HSE06-D3(BJ) and RPBE (under 1%), and by 0.031 eV in rev-vdW-DF2 (3%). In the 38 quickest of 64 cases that were repeated whole, r²SCAN+rVV10's values differed by a median 0.013 eV (1%). But three of those searches ended with another path or site, and had values up to fourfold, or 1.5 eV, apart. RPBE has no dispersion term, so can put a state that dispersion binds, as it does a large adsorbed molecule, far too high. The methods' agreement is therefore also counted without it."}, {"for": ["Ge(OH)₃", "La(OH)₂", "Si(OH)₃", "Sn(OH)₃", "Ta(OH)₄", "Y(OH)₂", "Zn(OH)"], "about": "Plane-wave PAW DFT on slabs in VASP 6.6.1, with no zero-point terms. A learned potential proposed the structures, r²SCAN+rVV10 converged them, and any other method is a single point on those. This sort of step missed our check against measurements. Against 4 measured apparent activation energies, of silanes with silica's OH and of water with Al–CH₃, with zero-point terms added, r²SCAN+rVV10 was off by 0.27 eV on average (31% of their mean size), and too low in 2. On the same structures the error was 0.26 eV (30%) in HSE06-D3(BJ), 0.28 eV (33%) in rev-vdW-DF2, 0.48 eV (56%) in RPBE. Of 5 differences over 0.3 eV between those cases, r²SCAN+rVV10 had the right sign in 3, and was off by 0.45 eV (55%) on average. One reference was measured in supercritical CO₂, and one is our slope through two measured rates. No barrier of a metal precursor, or on a nitride, was checked. As a rough test of energies, one molecule's ligand exchanges in r²SCAN+rVV10 released this share of a whole cycle's measured heat, which includes the film's condensation: 72% for Al₂O₃. These checks, and any counts of repeated searches, are from calculations in our DFT code, another code. On our DFT code's structures for 81 cases, VASP's barriers and energies differed from that code's by a mean 0.016 eV in r²SCAN+rVV10 (1.4% of their mean size), by 0.009 eV or less in HSE06-D3(BJ) and RPBE (under 1%), and by 0.031 eV in rev-vdW-DF2 (3%). In the 38 quickest of 64 cases that were repeated whole, r²SCAN+rVV10's values differed by a median 0.013 eV (1%). But three of those searches ended with another path or site, and had values up to fourfold, or 1.5 eV, apart. RPBE has no dispersion term, so can put a state that dispersion binds, as it does a large adsorbed molecule, far too high. The methods' agreement is therefore also counted without it. A value “on a cluster” is a hybrid's on the slab, corrected to the named method on a cluster that is cut from it, and so isn't independent of that hybrid's."}], "agreement": {"margin": 0.03, "all methods but RPBE and CCSD(T) on a cluster and ωB97M-V on a cluster": {"on_each_pair's_order": {"agree": 57, "disagree": 1, "too_close_to_tell": 8}}, "all methods": {"on_each_pair's_order": {"agree": 46, "disagree": 12, "too_close_to_tell": 8}}, "HSE06-D3(BJ) against r²SCAN+rVV10": {"on_each_pair's_order": {"agree": 58, "disagree": 0, "too_close_to_tell": 8}, "mean_difference": 0.0567, "mean_absolute_difference_as_percent_of_the_mean_size": 9.3}, "rev-vdW-DF2 against r²SCAN+rVV10": {"on_each_pair's_order": {"agree": 57, "disagree": 0, "too_close_to_tell": 9}, "mean_difference": -0.0617, "mean_absolute_difference_as_percent_of_the_mean_size": 9.9}, "RPBE against r²SCAN+rVV10": {"on_each_pair's_order": {"agree": 46, "disagree": 9, "too_close_to_tell": 11}, "mean_difference": 0.0508, "mean_absolute_difference_as_percent_of_the_mean_size": 18.5}, "ωB97M-V on a cluster against r²SCAN+rVV10": {"on_each_pair's_order": {"agree": 12, "disagree": 0, "too_close_to_tell": 3}, "mean_difference": 0.19, "mean_absolute_difference_as_percent_of_the_mean_size": 26.3}, "CCSD(T) on a cluster against r²SCAN+rVV10": {"on_each_pair's_order": {"agree": 0, "disagree": 0, "too_close_to_tell": 1}, "mean_difference": 0.185, "mean_absolute_difference_as_percent_of_the_mean_size": 28.7}}}, {"quantity": "the saddle's energy from the gas, in eV"}, {"quantity": "the adsorption energy, in eV"}, {"quantity": "the reaction energy, in eV"}]}